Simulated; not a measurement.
{"formula": "SrScSi4N7", "space_group": "P6_3mc", "property": "relaxed structure and formation energy", "method": {"name": "r²SCAN", "program": "dft", "known_error": "On compounds other than oxides and halides in our tests, it missed measured formation enthalpies by 0.06 eV per atom and volumes by 1.6% on average. Its competing phases and elements may have used any of our builds. Put on one zero, their energies agreed within 0.13 meV per atom in nine of ten, but about one magnetic run in fifty ended in another state."}, "notes": ["A learned potential took the relaxation's first steps, and DFT finished it. No distortion of lower symmetry was looked for, except any that an order of spins or orbitals brings, so the crystal may be unstable against one.", "The hull is built from a list of measured and predicted phases of these elements, in the same method. Most of those were relaxed by a learned potential and then loosely by DFT, which in a few left the potential's cell as it was.", "In our tests the cohesive energies of 22 transition metals missed by 0.4 eV per atom on average, and a compound carries its elements' errors in proportion.", "A label such as Si1 counts that element's sites, in the structure's order.", "Our list of phases has no other structure of this formula, so none was compared.", "The gap in r²SCAN is typically 20 to 30% too narrow, by our tests."], "values": {"formation_energy_eV_per_atom": -1.507, "energy_above_hull_meV_per_atom": 0, "cohesive_energy_eV_per_atom": 5.97, "band_gap_eV": 3.56, "gap_is_direct": false, "least_direct_gap_eV": 3.67, "density_g_per_cm3": 3.94, "volume_Å3_per_atom": 11.13, "magnetic_order": "none", "dimensions_of_bonding": 3, "is_polar": true, "nearest_neighbours_Å": {"Si–N": 1.7, "Sc–N": 2.2, "Sr–N": 2.91}, "neighbours": {"Sr": "12 N (3 at 2.91, 6 at 2.95 and 3 at 2.98 Å) [SrN₁₂ anticuboctahedron]", "Sc": "6 N at 2.20 Å [ScN₆ octahedron]", "Si1 and Si2": "4 N at 1.70 to 1.90 Å [SiN₄ tetrahedron, uneven bonds]", "N1": "4 Si (1 at 1.84 and 3 at 1.90 Å)", "N2 and N3": "2 Si at 1.70 to 1.72 Å (111 to 115° apart), 1 Sc at 2.20 Å and 2 Sr at 2.91 to 2.98 Å"}, "shortest_distances_of_other_pairs_Å": {"Si–Si": 2.83, "Sc–Si": 3.39, "Sr–Si": 3.43, "Sr–Sc": 3.58}, "lowest_mixture_of_other_formulas": [{"formula": "Sr2Si5N8", "space_group": "Pmn2_1", "share_of_atoms": 0.577, "formation_energy_eV_per_atom": -1.392, "structure_is_from": "the Materials Project"}, {"formula": "Si3N4", "space_group": "P6_3/m", "share_of_atoms": 0.269, "formation_energy_eV_per_atom": -1.283, "structure_is_from": "the Materials Project"}, {"formula": "ScN", "space_group": "Fm-3m", "share_of_atoms": 0.154, "formation_energy_eV_per_atom": -2.18, "structure_is_from": "the Materials Project"}], "energy_above_that_mixture_meV_per_atom": -24}, "structure": {"cell": {"a": 5.898, "c": 9.603}, "sites": [["Sr", "2b", "1/3", "2/3", 0], ["Sc", "2b", "1/3", "2/3", 0.3727], ["Si", "2a", 0, 0, 0.4463], ["Si", "6c", 0.1737, 0.8263, 0.6826], ["N", "2a", 0, 0, 0.2546], ["N", "6c", 0.1572, 0.8428, 0.5051], ["N", "6c", 0.4921, 0.5079, 0.7393]], "relaxed_in": "r²SCAN", "before_relaxation": {"source": "a calculated one from the Materials Cloud three-dimensional crystals database, as copied in the data set Massive Atomic Diversity", "space_group": "P6_3mc", "cell": {"a": 5.889, "c": 9.598}, "sites": [["Sr", "2b", "1/3", "2/3", 0], ["Sc", "2b", "1/3", "2/3", 0.3726], ["Si", "2a", 0, 0, 0.4454], ["Si", "6c", 0.1735, 0.8265, 0.6823], ["N", "2a", 0, 0, 0.2536], ["N", "6c", 0.1582, 0.8418, 0.5039], ["N", "6c", 0.4931, 0.5069, 0.7398]]}}, "notes_on_the_results": {"notes": ["Through its 12 N, Sr shares faces with 4 Sc, edges with 12 Si, and corners with 12 Sr. Through its 6 N, Sc shares faces with 4 Sr, and corners with 12 Si. Through its 4 N, each Si shares edges with 3 Sr, and corners with 3 Sc and 6 Si (Si–N–Si 108 to 115°).", "The formation energy is relative to fcc Sr (ferromagnetic in r²SCAN, unlike the real metal; the moments lower that metal by about 8 meV per Sr atom), hcp Sc (ferromagnetic in r²SCAN, unlike the real metal; the moments lower that metal by about 40 meV per Sc atom), diamond Si and N₂ molecules.", "No moments survive from a start with parallel spins.", "The band gap is indirect, from M to Γ. The least direct gap lies at Γ."]}, "run_times": {"relaxation_and_ground_state": ["The learned potential PET-MAD, first guess at the structure, which DFT may not use (26 atoms): 15 s on 4 vCPUs (Intel Xeon).", "r²SCAN single point, 2 runs (26 atoms): 12 s (48 k-points, spin-polarised) and 21 s (196 k-points) on 4 vCPUs (AMD EPYC).", "r²SCAN relaxation (26 atoms, 48 k-points, 6 steps): 10 s on 16 vCPUs (AMD EPYC).", "r²SCAN single point with band energies (26 atoms, 48 k-points, bands at 49 k-points): 14 s on 16 vCPUs (AMD EPYC).", "r²SCAN single point with band energies (26 atoms, 48 k-points, bands at 18 k-points): 27 s on 4 vCPUs (AMD EPYC).", "Together these used 11 vCPU-minutes."]}}